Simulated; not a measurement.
{"formula": "Hg4OF6", "space_group": "P6_3mc", "property": "infrared spectrum", "method": {"name": "r²SCAN, from the harmonic vibrations at Γ and the Born charges", "program": "dft", "known_error": "In our tests of r²SCAN on 200 measured infrared and Raman lines of 41 crystals, half of the frequencies were within 1.6% and nine in ten within 7%, soft ones worst, but no intensity was compared with a measurement."}, "notes": ["By symmetry, the optical modes are 11E2, seen in Raman spectra alone; 7A1 + 10E1, seen in both Raman and infrared spectra; and 3A2 + 8B1 + 3B2, seen in neither.", "Only a few kinds of bond are examined in naming a mode's motion, so it may also stretch others.", "The lines are at their harmonic, transverse frequencies. Stability away from Γ wasn't calculated. Intensities are areas, averaged over directions and for a mole of the formula as it's written. A relative one has the largest as 100, and is null where symmetry forbids the line. Brackets give the direction of the field that is absorbed. Only the main shares of the kinetic energy are given.", "The values leave out spin–orbit coupling.", "The remaining notes are on the crystal's structure and ground state.", "With spin–orbit coupling a gap in r²SCAN is usually too narrow, so it needn't be nearer the real one than the gap without."], "caution": "Some of these results are doubtful; see the notes after them.", "structure": {"cell": {"a": 7.768, "c": 6.041}, "sites": [["Hg", "2b", "1/3", "2/3", 0], ["Hg", "6c", 0.1823, 0.8177, 0.474], ["O", "2b", "1/3", "2/3", 0.349], ["F", "6c", 0.1269, 0.8731, 0.0764], ["F", "6c", 0.4613, 0.5387, 0.7495]], "relaxed_in": "r²SCAN", "starting_structure": "a measured one from the Crystallography Open Database"}, "values": {"infrared_active_lines": 17, "strongest_line_cm-1": 378, "its_intensity_km_per_mol": 594, "total_intensity_km_per_mol": 3163, "highest_polar_longitudinal_frequency_cm-1": 520, "lines": [{"frequency_cm-1": 25, "symmetry": "A2", "relative_intensity": null, "raman_active": false, "kinetic_energy": "Hg 96%", "motion": "turns Hg₄O groups"}, {"frequency_cm-1": 36, "symmetry": "E2", "relative_intensity": null, "raman_active": true, "kinetic_energy": "Hg 97%", "motion": "bends Hg₄O groups"}, {"frequency_cm-1": 46, "symmetry": "B2", "relative_intensity": null, "raman_active": false, "kinetic_energy": "Hg 98%", "motion": "turns Hg₄O groups"}, {"frequency_cm-1": 55, "symmetry": "E1 (⊥ c)", "relative_intensity": 6, "raman_active": true, "kinetic_energy": "Hg 92%", "motion": "bends Hg₄O groups"}, {"frequency_cm-1": 57, "symmetry": "E2", "relative_intensity": null, "raman_active": true, "kinetic_energy": "Hg 91%", "motion": "shifts Hg₄O groups"}, {"frequency_cm-1": 62, "symmetry": "E1 (⊥ c)", "relative_intensity": 3, "raman_active": true, "kinetic_energy": "Hg 96%", "motion": "turns Hg₄O groups"}, {"frequency_cm-1": 65, "symmetry": "B1", "relative_intensity": null, "raman_active": false, "kinetic_energy": "Hg 92%", "motion": "shifts Hg₄O groups"}, {"frequency_cm-1": 71, "symmetry": "E2", "relative_intensity": null, "raman_active": true, "kinetic_energy": "Hg 95%", "motion": "turns Hg₄O groups"}, {"frequency_cm-1": 86, "symmetry": "E1 (⊥ c)", "relative_intensity": 29, "raman_active": true, "kinetic_energy": "F 54%, Hg 46%"}, {"frequency_cm-1": 99, "symmetry": "E2", "relative_intensity": null, "raman_active": true, "kinetic_energy": "Hg 84%", "motion": "bends Hg₄O groups"}, {"frequency_cm-1": 103, "symmetry": "B2", "relative_intensity": null, "raman_active": false, "kinetic_energy": "F 100%"}, {"frequency_cm-1": 104, "symmetry": "A1 (∥ c)", "relative_intensity": 11, "raman_active": true, "kinetic_energy": "Hg 88%", "motion": "bends Hg₄O groups"}, {"frequency_cm-1": 105, "symmetry": "E2", "relative_intensity": null, "raman_active": true, "kinetic_energy": "F 98%"}, {"frequency_cm-1": 106, "symmetry": "E1 (⊥ c)", "relative_intensity": 6, "raman_active": true, "kinetic_energy": "Hg 54%, F 44%"}, {"frequency_cm-1": 114, "symmetry": "B1", "relative_intensity": null, "raman_active": false, "kinetic_energy": "Hg 91%", "motion": "bends Hg₄O groups"}, {"frequency_cm-1": 130, "symmetry": "A2", "relative_intensity": null, "raman_active": false, "kinetic_energy": "F 97%"}, {"frequency_cm-1": 134, "symmetry": "A1 (∥ c)", "relative_intensity": 14, "raman_active": true, "kinetic_energy": "F 74%, Hg 26%"}, {"frequency_cm-1": 153, "symmetry": "B1", "relative_intensity": null, "raman_active": false, "kinetic_energy": "Hg 69%, F 30%", "motion": "stretches Hg–O symmetrically"}, {"frequency_cm-1": 153, "symmetry": "E2", "relative_intensity": null, "raman_active": true, "kinetic_energy": "F 85%"}, {"frequency_cm-1": 155, "symmetry": "E1 (⊥ c)", "relative_intensity": 56, "raman_active": true, "kinetic_energy": "F 87%"}, {"frequency_cm-1": 169, "symmetry": "E1 (⊥ c)", "relative_intensity": 5, "raman_active": true, "kinetic_energy": "F 95%"}, {"frequency_cm-1": 171, "symmetry": "B1", "relative_intensity": null, "raman_active": false, "kinetic_energy": "F 70%, Hg 30%"}, {"frequency_cm-1": 174, "symmetry": "A1 (∥ c)", "relative_intensity": 30, "raman_active": true, "kinetic_energy": "Hg 68%, F 32%"}, {"frequency_cm-1": 187, "symmetry": "E2", "relative_intensity": null, "raman_active": true, "kinetic_energy": "F 95%"}, {"frequency_cm-1": 189, "symmetry": "E1 (⊥ c)", "relative_intensity": 90, "raman_active": true, "kinetic_energy": "F 93%"}, {"frequency_cm-1": 190, "symmetry": "A1 (∥ c)", "relative_intensity": 38, "raman_active": true, "kinetic_energy": "F 77%, Hg 21%"}, {"frequency_cm-1": 213, "symmetry": "B1", "relative_intensity": null, "raman_active": false, "kinetic_energy": "F 93%"}, {"frequency_cm-1": 215, "symmetry": "E2", "relative_intensity": null, "raman_active": true, "kinetic_energy": "F 98%"}, {"frequency_cm-1": 231, "symmetry": "A1 (∥ c)", "relative_intensity": 26, "raman_active": true, "kinetic_energy": "F 97%"}, {"frequency_cm-1": 234, "symmetry": "E2", "relative_intensity": null, "raman_active": true, "kinetic_energy": "F 96%"}, {"frequency_cm-1": 245, "symmetry": "E1 (⊥ c)", "relative_intensity": 42, "raman_active": true, "kinetic_energy": "F 97%"}, {"frequency_cm-1": 268, "symmetry": "A2", "relative_intensity": null, "raman_active": false, "kinetic_energy": "F 98%"}, {"frequency_cm-1": 282, "symmetry": "B1", "relative_intensity": null, "raman_active": false, "kinetic_energy": "F 96%"}, {"frequency_cm-1": 289, "symmetry": "B2", "relative_intensity": null, "raman_active": false, "kinetic_energy": "F 99%"}, {"frequency_cm-1": 322, "symmetry": "A1 (∥ c)", "relative_intensity": 19, "raman_active": true, "kinetic_energy": "F 94%"}, {"frequency_cm-1": 347, "symmetry": "B1", "relative_intensity": null, "raman_active": false, "kinetic_energy": "F 92%"}, {"frequency_cm-1": 374, "symmetry": "E2", "relative_intensity": null, "raman_active": true, "kinetic_energy": "F 92%"}, {"frequency_cm-1": 378, "symmetry": "E1 (⊥ c)", "relative_intensity": 100, "raman_active": true, "kinetic_energy": "F 94%"}, {"frequency_cm-1": 455, "symmetry": "E2", "relative_intensity": null, "raman_active": true, "kinetic_energy": "O 92%", "motion": "stretches Hg–O antisymmetrically"}, {"frequency_cm-1": 461, "symmetry": "E1 (⊥ c)", "relative_intensity": 29, "raman_active": true, "kinetic_energy": "O 85%", "motion": "stretches Hg–O antisymmetrically"}, {"frequency_cm-1": 503, "symmetry": "A1 (∥ c)", "relative_intensity": 27, "raman_active": true, "kinetic_energy": "O 93%", "motion": "stretches Hg–O antisymmetrically"}, {"frequency_cm-1": 507, "symmetry": "B1", "relative_intensity": null, "raman_active": false, "kinetic_energy": "O 91%", "motion": "stretches Hg–O antisymmetrically"}]}, "ground_state": {"method": "r²SCAN", "program": "dft", "energy_above_hull_meV_per_atom": 0, "magnetic_order": "none"}, "notes_on_the_results": {"notes": ["The second strongest line, at 189 cm⁻¹, is 90% as strong as the strongest, so a small error could make them change places.", "The Born charges, as means over directions and each element's atoms, are 2.64 for Hg, −1.87 for O and −1.45 for F. A line's dipole needn't follow from the mean Born charges, since their principal values run from 2.22 to 3.27 for Hg and from −2.11 to −0.88 for F.", "The remaining notes are on the crystal's structure and ground state.", "At its size, the gap in r²SCAN is typically 20 to 40% too narrow, by our tests, and can be under half the real one."]}, "run_times": {"this_property": ["r²SCAN DFPT Γ-point phonons, permittivity and Born charges with their ground state (22 atoms, 150 k-points, further k-points of its own for the field's response): 6.3 min on 16 vCPUs (Intel Xeon)."]}}